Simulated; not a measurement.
{"formula": "SrGeAs2", "space_group": "C2/c", "property": "band gap", "method": {"name": "HSE06, without phonons or spin–orbit coupling, but for the values that name the coupling", "program": "dft", "known_error": "In our tests on 150 semiconductors to which it gave 1 to 4 eV, HSE06 missed the measured gap by 0.3 eV on average, and was up to about 1 eV too narrow in ionic ones."}, "notes": ["HSE06's band edges were sought on its k-mesh, at points where the ground state's bands lie at or near their edges, and where its own levels pointed to a narrower gap. So a place that symmetry doesn't fix is usually taken from those bands, and is only rough.", "In our tests on 16 gaps under 4 eV, HSE06 with the coupling was 0.2 eV narrower than measured on average, and it can be 1 eV narrower in an ionic crystal.", "Coordinates of k are in the reciprocal axes of the conventional cell."], "values": {"band_gap_eV": 1.1, "gap_type": "indirect", "valence_top_at": "Γ", "conduction_bottom_at": "near k = (0.05, 0, 0.26)", "least_direct_gap_eV": 1.13, "least_direct_gap_at": "near k = (0.01, 0, 0.12)", "band_gap_with_spin_orbit_eV": 1.05}, "structure": {"cell": {"a": 10.929, "b": 10.863, "c": 14.434, "beta": 100.27}, "sites": [["Sr", "8f", 0.0176, 0.1708, 0.3935], ["Sr", "8f", 0.2079, 0.4514, 0.1232], ["Ge", "8f", 0.1027, 0.1881, 0.655], ["Ge", "8f", 0.1433, 0.4386, 0.8392], ["As", "4e", 0, 0.4102, 0.25], ["As", "4e", 0, 0.9449, 0.25], ["As", "8f", 0.0188, 0.3437, 0.9438], ["As", "8f", 0.1862, 0.0384, 0.5563], ["As", "8f", 0.2355, 0.1947, 0.2472]], "relaxed_in": "r²SCAN+rVV10", "starting_structure": "a calculated one from the Alexandria database"}, "ground_state": {"method": "r²SCAN+rVV10", "program": "dft", "energy_above_hull_meV_per_atom": 52, "band_gap_eV": 0.78, "magnetic_order": "none"}, "notes_on_the_results": {"notes": ["At their nearest, the two edges' k-points lie 0.13 Å⁻¹ apart.", "The gap with spin–orbit coupling is HSE06's, less the 0.05 eV that the coupling takes from the gap in r²SCAN on this structure."]}, "run_times": {"this_property": ["HSE06 single point with band energies (32 atoms, 16 k-points, bands at 4 k-points): 70 s on 32 vCPUs (AMD EPYC).", "r²SCAN single point (32 atoms, 16 k-points): 24 s on 4 vCPUs (AMD EPYC).", "r²SCAN single point (32 atoms, 48 k-points): 22 s on 16 vCPUs (AMD EPYC).", "r²SCAN single point with band energies, 4 runs (32 atoms, 30 k-points): from 16 s (bands at 15 k-points) to 54 s (bands at 78 k-points) on 16 vCPUs (AMD EPYC), summing to 2.0 min.", "r²SCAN+SOC single point with band energies (32 atoms, 24 k-points, with a search for the band edges over many further k-points): 79 s on 16 vCPUs (AMD EPYC).", "Together these used 98 vCPU-minutes.", "Of these, the runs added for a study of the band edges with spin–orbit coupling (methods run: r²SCAN, r²SCAN+SOC) used 61 vCPU-minutes.", "A calculation may also rest on runs that weren't added for it."]}}